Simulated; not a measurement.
{"formula": "Ba2Mg", "space_group": "Pnma", "property": "relaxed structure and formation energy", "method": {"name": "r²SCAN", "program": "dft", "known_error": "On alloys and other crystals with few anions or none in our tests, it missed measured formation enthalpies by 0.05 eV per atom and volumes by 1.5% on average. Its competing phases and elements may have used any of our builds. Put on one zero, their energies agreed within 0.13 meV per atom in nine of ten, but about one magnetic run in fifty ended in another state."}, "notes": ["A learned potential took the relaxation's first steps, and DFT finished it. No distortion of lower symmetry was looked for, except any that an order of spins or orbitals brings, so the crystal may be unstable against one.", "The hull is built from a list of measured and predicted phases of these elements, in the same method. Most of those were relaxed by a learned potential and then loosely by DFT, which in a few left the potential's cell as it was.", "The states at the Fermi level are averaged over about 0.1 eV.", "A label such as Ba1 counts that element's sites, in the structure's order.", "The formation energy is relative to bcc Ba and hcp Mg."], "caution": "Some of these results are doubtful; see the notes after them.", "structure": {"cell": {"a": 8.274, "b": 6.146, "c": 11.592}, "sites": [["Ba", "4c", 0.0361, 0.25, 0.2025], ["Ba", "4c", 0.1805, 0.25, 0.5646], ["Mg", "4c", 0.2175, 0.25, 0.8892]], "relaxed_in": "r²SCAN", "before_relaxation": {"source": "a calculated one from the Alexandria database", "space_group": "Pnma", "cell": {"a": 8.088, "b": 6.177, "c": 11.535}, "sites": [["Ba", "4c", 0.0378, 0.25, 0.2046], ["Ba", "4c", 0.1752, 0.25, 0.5673], ["Mg", "4c", 0.2041, 0.25, 0.8932]]}}, "values": {"formation_energy_eV_per_atom": -0.032, "energy_above_hull_meV_per_atom": 16, "cohesive_energy_eV_per_atom": 1.96, "band_gap_eV": 0.0, "states_at_fermi_level_per_eV_per_atom": 0.43, "unenhanced_sommerfeld_coefficient_mJ_per_K2_per_mol_of_atoms": 1.01, "density_g_per_cm3": 3.37, "volume_Å3_per_atom": 49.12, "magnetic_order": "antiferromagnetic", "kind_of_order_is_decided_in_this_method": true, "net_moment_μB_per_formula_unit": 0.0, "dimensions_of_bonding": 3, "is_polar": false, "nearest_neighbours_Å": {"Ba–Mg": 3.78}, "neighbours": {"Ba1": "5 Mg (2 at 3.87, 1 at 3.93 and 2 at 4.28 Å) and 8 Ba at 4.18 to 4.47 Å", "Ba2": "4 Mg (3 at 3.78 and 1 at 3.87 Å) and 8 Ba at 4.18 to 4.54 Å [1 more Mg at 4.47 Å]", "Mg": "9 Ba at 3.78 to 4.28 Å"}, "lowest_mixture_of_other_formulas": [{"formula": "BaMg2", "space_group": "P6_3/mmc", "share_of_atoms": 0.5, "formation_energy_eV_per_atom": -0.097, "structure_is_from": "the Materials Project"}, {"formula": "Ba", "share_of_atoms": 0.5}], "energy_above_that_mixture_meV_per_atom": 16}, "notes_on_the_results": {"notes": ["Another structure of this formula, one built by analogy in space group I4/mmm, lies 9 meV per atom below the crystal. That structure has a formation energy of −0.041 eV per atom and 50.3 Å³ per atom, and is listed with 6 atoms in its primitive cell. On its own mesh of k-points, that structure's gap is zero in r²SCAN.", "Only some starts reach its moments, and DFT often gives such a metal moments that the real one lacks, so this one's may not be real."]}, "run_times": {"relaxation_and_ground_state": ["The learned potential PET-MAD, first guess at the structure, which DFT may not use (12 atoms): 15 s on 4 vCPUs (AMD EPYC).", "r²SCAN single point, 2 runs (12 atoms): 18 s (72 k-points, light settings) and 56 s (16 k-points, spin-polarised) on 4 vCPUs (Intel Xeon).", "r²SCAN single point, 7 runs (spin-polarised, light settings): from 17 s (12 atoms, 72 k-points) to 1.8 min (24 atoms, 36 k-points) on 16 vCPUs, summing to 6.2 min.", "r²SCAN relaxation, 5 runs (12 atoms): from 11 s (144 k-points, 2 steps) to 2.6 min (72 k-points, spin-polarised, 6 steps) on 16 vCPUs, summing to 7.2 min.", "r²SCAN single point with band energies (12 atoms, 144 k-points, bands at 105 k-points, spin-polarised): 58 s on 16 vCPUs (AMD EPYC).", "Together these used 3.9 vCPU-hours."]}}